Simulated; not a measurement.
{"formula": "KPuO(PO4)", "space_group": "C2/c", "property": "magnetic ordering temperature, exchange couplings and magnons", "method": {"name": "r²SCAN+U (U = 1 eV on Pu) fit to collinear orders' energies, with a classical Monte Carlo", "program": "The DFT code and UppASD 6.0.2", "known_error": "Our tests had too few crystals with such spins to give its error."}, "notes": ["These values belong to the calculated collinear order, which may well not be the real one, and another order would have others.", "The couplings are from the energies of collinear orders, with the relaxed crystal held. 16 runs were made, in cells of up to 32 atoms. The k-meshes have 24 to 45 points.", "The Curie–Weiss temperature is much rougher than an ordering temperature, and can have the wrong sign where couplings compete.", "With the same couplings, quantum spins S would have mean-field and Curie–Weiss temperatures (S + 1)/S times as large as these classical ones.", "With a U the couplings and magnons may still be too strong. Classical spins order too low, which can hide that in the temperature.", "The remaining notes are on the crystal's structure and ground state.", "r²SCAN+U can choose the wrong magnetic order, or give one to a crystal that really has none."], "caution": "Some of these results are doubtful; see the notes after them.", "structure": {"cell": {"a": 7.244, "b": 9.565, "c": 7.832, "beta": 115.19}, "sites": [["K", "4e", 0, 0.3388, 0.25], ["Pu", "4a", 0, 0, 0], ["P", "4e", 0, 0.6854, 0.25], ["O", "4e", 0, 0.0726, 0.25], ["O", "8f", 0.0839, 0.221, 0.6371], ["O", "8f", 0.1705, 0.4104, 0.8869]], "relaxed_in": "r²SCAN+U (U = 1 eV on Pu)", "starting_structure": "a calculated one from the Alexandria database"}, "values": {"curie_temperature_K": null}, "ground_state": {"method": "r²SCAN+U", "program": "dft", "energy_above_hull_meV_per_atom": 25, "magnetic_order": "ferromagnetic", "kind_of_order_is_decided_in_this_method": false}, "notes_on_the_results": {"notes": ["Because of the f moments of Pu, none of the figures below is given as a value.", "They are fitted to E = −Σ J e·e over pairs of unit vectors, so a positive J favours parallel spins. There are 7 couplings, out to 7.8 Å, which take in those of longer bonds. Of the couplings, 2 are too small to tell from none, and taken as none. The fit misses the energies by 0.01 meV per spin, where those energies span 12 meV per spin. The spins are Pu 4.0 μB, by the orders' net moments. Spin–orbit coupling is left out, and the functional describes the f moments of Pu badly, so what follows may be far from the truth.", "The chief couplings in meV, each with the first atom's number of such neighbours: Pu–Pu +6.01 (2 at 3.92 Å), +0.03 (2 at 6.00 Å), +0.08 (4 at 6.26 Å), +0.01 (2 at 6.61 Å), +0.59 (2 at 7.83 Å).", "All of one atom's couplings add up to: Pu +13.6 meV.", "In the model this order is stable against every small turn, so no spiral, canting or other order lies lower.", "In a classical Monte Carlo (UppASD) it orders at 13 K, against 53 K in mean field. Its couplings of over a twentieth of the strongest join the spins only into chains. The Monte Carlo's figure then rests on what little holds the order together, and on the shape of the sample that was simulated, so it isn't given as a value. Whether and where the real crystal orders would also depend on quantum fluctuations and on the anisotropy, which is left out. The Curie–Weiss temperature is +53 K for these classical spins.", "Magnons, by UppASD's linear spin-wave theory without anisotropy: their band is 12 meV wide, and the stiffness D of ħω = Dq² is 5.6 meV Å², the geometric mean of three principal values that run from 1.3 to 65. That is an exchange stiffness A of 0.07 pJ/m.", "The remaining notes are on the crystal's structure and ground state.", "The ground state's moments on plutonium are the spins alone, without the orbital moments that spin–orbit coupling brings. The real moments on plutonium, and their order, may be quite different, or they may vanish.", "The magnetic order is undecided, since the lowest states are too close to rank with confidence."]}, "run_times": {"this_property": ["r²SCAN+U single point, 15 runs (spin-polarised): from 23 s (16 atoms, 45 k-points) to 2.1 min (32 atoms, 24 k-points) on 16 vCPUs, summing to 15 min.", "r²SCAN+U single point (16 atoms, 45 k-points, spin-polarised): 64 s on 4 vCPUs (Intel Xeon).", "UppASD, classical Heisenberg Monte Carlo temperature scan with the model's ground state and spin waves (2 spins and 12 couplings per cell, supercells of some thousands of spins): 15 s on 16 vCPUs (Intel Xeon).", "Together these used 4.1 vCPU-hours."]}}